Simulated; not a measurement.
{"formula": "Y2Si2O7", "space_group": "P2_1/c", "property": "quasiparticle band gap", "method": {"name": "G₀W₀ from r²SCAN, without phonons or spin–orbit coupling, but for the values that name the coupling", "program": "dft", "known_error": "In our tests on 11 crystals to which it gave over 7 eV, G₀W₀ from r²SCAN missed the measured band gap by 0.45 eV on average and by up to 0.9, and was too wide in all five oxides and too narrow in three of four fluorides."}, "notes": ["Those differ slightly, which adds to the error of any difference between the runs, and can by itself fail a check.", "For the gap with spin–orbit coupling, each band edge is moved as the coupling moves it in r²SCAN.", "Excitons absorb light below this gap: by some tens of meV in a covalent semiconductor, by up to several tenths of an eV in an oxide, and by 1 to 4 eV where molecular ions or separate groups, such as NO₂⁻ or VO₄³⁻, hold them.", "The DFT code gives the quasiparticle levels, and our own scripts extrapolate them in plane waves and k-points and interpolate them onto a denser mesh of k-points.", "Coordinates of k are in the reciprocal axes of the conventional cell."], "values": {"band_gap_eV": 7.76, "gap_type": "indirect, but nearly direct", "valence_top_at": "zone-boundary point k = (0.5, 0, 0)", "conduction_bottom_at": "Γ", "least_direct_gap_eV": 7.86, "least_direct_gap_at": "Γ", "numerical_error_eV": 0.1, "quasiparticle_weight_at_valence_top": 0.79, "quasiparticle_weight_at_conduction_bottom": 0.86, "gap_between_the_same_states_in_r²SCAN_eV": 5.62, "gap_between_the_same_states_with_bare_exchange_eV": 15.2, "band_gap_with_spin_orbit_eV": 7.77, "least_direct_gap_with_spin_orbit_eV": 7.86}, "structure": {"cell": {"a": 4.701, "b": 10.852, "c": 5.595, "beta": 96.09}, "sites": [["Y", "4e", 0.388, 0.1507, 0.5927], ["Si", "4e", 0.1405, 0.6118, 0.3566], ["O", "2a", 0, 0, 0], ["O", "4e", 0.1178, 0.2019, 0.2512], ["O", "4e", 0.2946, 0.5513, 0.135], ["O", "4e", 0.3771, 0.6823, 0.5399]], "relaxed_in": "r²SCAN", "starting_structure": "a calculated one from the Materials Project"}, "ground_state": {"method": "r²SCAN", "program": "dft", "energy_above_hull_meV_per_atom": 0, "band_gap_eV": 5.62, "magnetic_order": "none"}, "notes_on_the_results": {"notes": ["On 18 k-points, with the screening and the empty bands cut off at 100 eV, G₀W₀'s gap is an unconverged 7.16 eV. Extrapolating the mesh, from 8 and 18 points, changes that by −0.01 eV. Extrapolating the basis, by runs with harder PAW files and cutoffs of up to 260 eV on a coarser mesh, and by a remainder that is fitted to higher cutoffs in small cells, changes it by +0.62 eV. The numerical error is about ±0.10 eV, mostly from the basis.", "Leaving out phonons usually makes so wide a gap wider than the real one, but G₀W₀ itself can fall short here, and the two errors then partly cancel: against measured gaps with the phonons' narrowing removed, G₀W₀ from r²SCAN was 0.3 eV too narrow in MgO and 0.9 in LiF.", "Spin–orbit coupling changes r²SCAN's gap by under 0.02 eV."]}, "run_times": {"this_property": ["G₀W₀@r²SCAN quasiparticle energies with their ground state, 2 runs (22 atoms, 716 bands, 100 eV screening cutoff): 19 s (4 k-points) and 43 s (8 k-points) on 4 vCPUs (AMD EPYC).", "G₀W₀@r²SCAN quasiparticle energies with their ground state (22 atoms, 18 k-points, 716 bands, 100 eV screening cutoff): 37 s on 16 vCPUs (AMD EPYC).", "G₀W₀@r²SCAN quasiparticle energies with their ground state (22 atoms, 4 k-points, 765 bands, 105 eV screening cutoff): 4.6 min on 4 vCPUs (AMD EPYC).", "G₀W₀@r²SCAN quasiparticle energies with their ground state (22 atoms, 4 k-points, 1,438 bands, 165 eV screening cutoff): 3.4 min on 16 vCPUs (AMD EPYC).", "G₀W₀@r²SCAN quasiparticle energies with their ground state (22 atoms, 4 k-points, 2,774 bands, 260 eV screening cutoff): 20 min on 60 vCPUs (Intel Xeon).", "r²SCAN single point with band energies (22 atoms, 40 k-points, bands at 11 k-points): 15 s on 4 vCPUs (AMD EPYC).", "r²SCAN+SOC single point with band energies (22 atoms, 40 k-points, with a search for the band edges over many further k-points): 18 s on 16 vCPUs (AMD EPYC).", "Together these used 21 vCPU-hours."]}}